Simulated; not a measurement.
{"material": "amorphous Al₅₄Hf₂₆Si₁₂La₈ oxide", "nominal_atomic_percent": {"Al": 20.07, "Hf": 9.67, "La": 2.97, "O": 62.83, "Si": 4.46}, "how_its_cells_were_made": "The learned potential PET-MAD-S 1.6 cooled 6 melts of about 100 atoms (starting temperature 3800 to 4500 K) at 85 to 98 K/ps, with its pressure corrected to DFT's, to 45% of their starting temperature, and then to 300 K in a few ps. VASP, in r²SCAN+rVV10 without spin, then relaxed each glass's atoms and volume at 0 K. Springs kept the hot anions from pairing. So fast a quench leaves more disorder than a real glass has, and the composition may really crystallise or unmix.", "cells": 6, "density": {"method": "The volume that VASP's r²SCAN+rVV10 gave after the learned potential's quench.", "known_error": "It was 4% from the measured density (root mean square) in 45 oxide glasses and dense films.", "g_per_cm3": 5.26}, "thermal_conductivity": {"method": "Calculated by the harmonic theory of Allen and Feldman, in r²SCAN+rVV10 without spin, by our plane-wave PAW DFT code. That relaxed each cell's atoms again at its volume, to 0.003 eV/Å, and found its force constants by perturbation theory, at 500 eV and Γ. They were interpolated to 4×4×4 wavevectors, with the long-ranged forces of the Born charges. A mode's diffusivity sums its couplings to the others by the heat flux, and we gave that sum's delta function a Gaussian's standard deviation of 1.3 to 1.4 meV, which is four spacings of the lower half of the modes. The modes have Bose–Einstein statistics, and the structure is frozen at every temperature. Anharmonicity, the long free paths of sound waves, any electrons' heat and a film's interfaces are left out.", "known_error": "It usually reads low, and it failed its check on films. For about 55 bulk oxide glasses at room temperature, it gave a median 0.8 of the measured value, and 0.65 to 1.1 for eight in ten. About a quarter of those were measured as diffusivities, which we multiplied by our own heat capacities. For 19 oxide and nitride films the median was 0.8 too, but that range was 0.5 to 1.6, and it predicted the changes between one laboratory's films no better than assuming none. In–Zn and In–Ga–Zn oxides read 0.45 to 0.75, and no oxide of Hf or Zr could be checked. Other temperatures are nearly unchecked, and the cold values can be much lower still, as Si₃N₄'s was at 100 K.", "numerical_tests": "In tests on three to fourteen oxide cells each, other k-points, a higher cutoff or HSE06 moved the value at 300 K by under 2%. Twice the atoms moved Al₂O₃'s by 2%, and SiO₂'s by −1 ± 8%. VASP's force constants, with our own sum, agreed within 3% in two cells.", "at_300_k_w_per_m_k": 0.886, "its_standard_error_over_the_cells": 0.02, "by_cell_at_300_k_w_per_m_k": {"1": 0.944, "2": 0.874, "3": 0.867, "4": 0.839, "5": 0.935, "6": 0.856}, "thermal_diffusivity_at_300_k_mm2_per_s": 0.377, "by_temperature_w_per_m_k": {"100 K": 0.383, "150 K": 0.565, "200 K": 0.705, "250 K": 0.809, "300 K": 0.886, "400 K": 0.986, "500 K": 1.04, "600 K": 1.08}}, "minimum_thermal_conductivity": {"method": "Cahill and Pohl's formula, for comparison, with the speeds of sound from Voigt's averages of VASP's r²SCAN+rVV10 elastic constants. For those a learned potential proposed how the ions follow a strain.", "known_error": "For about 75 oxides and nitrides, the value at 300 K was a median 1.0 times the measured one, and 0.7 to 1.6 for eight in ten. Such cells' Young's moduli average about a fifth under the measured ones, so the speeds are probably a tenth low.", "longitudinal_and_transverse_speeds_km_per_s": [5.49, 3.06], "at_300_k_w_per_m_k": 1.1, "at_high_temperature_w_per_m_k": 1.2}, "thermodynamics": {"method": "Our harmonic sums over the same r²SCAN+rVV10 modes of our DFT code, at constant volume.", "known_error": "They weren't checked against measurements. They leave out anharmonicity, expansion, the glass transition and the configurational entropy.", "heat_capacity_j_per_g_k": {"100 K": 0.162, "150 K": 0.255, "200 K": 0.334, "250 K": 0.397, "300 K": 0.446, "400 K": 0.514, "500 K": 0.555, "600 K": 0.581}, "vibrational_entropy_at_300_k_j_per_k_and_mole_of_atoms": 16.4, "zero_point_energy_mev_per_atom": 83.2}, "vibrations": {"method": "Our sums over the same harmonic r²SCAN+rVV10 modes and Allen–Feldman diffusivities of our DFT code, with the cells pooled. A participation ratio is 1 where all atoms share a mode's energy equally.", "known_error": "They weren't checked against measurements. In four cells of various glasses, VASP's wavenumbers agreed within about 5 cm⁻¹ (root mean square). So small a cell describes the lowest band poorly, and overstates a localised mode's participation ratio.", "columns": ["per cent of the modes", "their mean diffusivity in mm²/s", "per cent of the conductivity at 300 K", "their mean participation ratio at Γ", "per cent of the infrared intensity at Γ, by the Born charges of every cell"], "by_wavenumber_per_cm": {"0 to 100": [6.7, 0.591, 15.3, 0.15, 0.8], "100 to 200": [14.0, 0.413, 21.5, 0.32, 3.7], "200 to 300": [14.3, 0.403, 19.9, 0.44, 7.8], "300 to 400": [13.6, 0.384, 16.1, 0.43, 12.0], "400 to 500": [12.4, 0.339, 11.3, 0.4, 13.8], "500 to 600": [10.8, 0.296, 7.2, 0.34, 14.1], "600 to 700": [8.5, 0.269, 4.2, 0.28, 14.2], "700 to 800": [7.3, 0.225, 2.4, 0.21, 12.0], "800 to 900": [6.1, 0.202, 1.4, 0.15, 10.8], "900 to 1000": [4.0, 0.156, 0.6, 0.1, 6.0], "1000 to 1100": [1.8, 0.108, 0.1, 0.05, 3.8], "1100 to 1200": [0.3, 0.071, 0.0, 0.03, 0.9], "1200 to 1300": [0.1, 0.025, 0.0, 0.02, 0.2]}}, "dielectric_response": {"method": "Perturbation theory in r²SCAN+rVV10 by our DFT code, on a shifted 2×2×2 mesh, with the ions' part from the harmonic modes at Γ. One soft mode can dominate that part in a cell, so these are medians over every cell.", "known_error": "These weren't themselves checked against measurements. In 356 oxide cells both constants were a median 2% above those of a method in VASP, whose static constant erred by about 25% against measured oxides. That one was 1.6 to 1.8 times too high for five of nine films with much La or Zr, and only 0.4 to 0.6 of the four highest measured constants, those of Nb₂O₅, SrTa₂O₆, LaLuO₃ and a bismuth borate.", "electronic_dielectric_constant": 3.27, "static_dielectric_constant": 12.2, "mean_born_charges_e": {"Al": 2.85, "Hf": 4.58, "La": 4.08, "O": -2.04, "Si": 3.3}}, "run_times": ["r²SCAN+rVV10 relaxation, perturbation theory with a field and Allen–Feldman sums in our DFT code, 6 runs (97 to 102 atoms): 369 to 577 s each on 16 vCPUs (AMD EPYC)."]}